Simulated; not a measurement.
{"formula": "BaLa2Mg2In2", "space_group": "R-3m", "property": "relaxed structure and formation energy", "method": {"name": "r²SCAN", "program": "dft", "known_error": "On alloys and other crystals with few anions or none in our tests, it missed measured formation enthalpies by 0.05 eV per atom and volumes by 1.5% on average. Its competing phases and elements may have used any of our builds. Put on one zero, their energies agreed within 0.13 meV per atom in nine of ten, but about one magnetic run in fifty ended in another state."}, "notes": ["A learned potential took the relaxation's first steps, and DFT finished it. No distortion of lower symmetry was looked for, except any that an order of spins or orbitals brings, so the crystal may be unstable against one.", "The hull is built from a list of measured and predicted phases of these elements, in the same method. Most of those were relaxed by a learned potential and then loosely by DFT, which in a few left the potential's cell as it was.", "The states at the Fermi level are averaged over about 0.1 eV.", "Our list of phases has no other structure of this formula, so none was compared."], "structure": {"cell": {"a": 5.1, "c": 30.791}, "sites": [["Ba", "3a", 0, 0, 0], ["La", "6c", 0, 0, 0.136], ["Mg", "6c", 0, 0, 0.4201], ["In", "6c", 0, 0, 0.2521]], "relaxed_in": "r²SCAN", "before_relaxation": {"source": "a calculated one from the Alexandria database", "space_group": "R-3m", "cell": {"a": 5.134, "c": 30.452}, "sites": [["Ba", "3a", 0, 0, 0], ["La", "6c", 0, 0, 0.1351], ["Mg", "6c", 0, 0, 0.4197], ["In", "6c", 0, 0, 0.2524]]}}, "values": {"formation_energy_eV_per_atom": -0.389, "energy_above_hull_meV_per_atom": 78, "cohesive_energy_eV_per_atom": 2.98, "band_gap_eV": 0.0, "states_at_fermi_level_per_eV_per_atom": 0.4, "unenhanced_sommerfeld_coefficient_mJ_per_K2_per_mol_of_atoms": 0.93, "density_g_per_cm3": 4.98, "volume_Å3_per_atom": 33.03, "magnetic_order": "none", "dimensions_of_bonding": 3, "is_polar": false, "nearest_neighbours_Å": {"Mg–In": 2.95, "La–Mg": 3.31, "Ba–In": 3.86}, "neighbours": {"Ba": "6 In at 3.86 Å, 6 Mg at 3.97 Å and 2 La at 4.19 Å", "La": "3 Mg at 3.31 Å, 4 In (3 at 3.39 and 1 at 3.58 Å), 3 La at 3.50 Å and 1 Ba at 4.19 Å", "Mg": "3 In at 2.95 Å, 3 La at 3.31 Å and 3 Ba at 3.97 Å", "In": "3 Mg at 2.95 Å, 4 La (3 at 3.39 and 1 at 3.58 Å) and 3 Ba at 3.86 Å"}, "lowest_mixture_of_other_formulas": [{"formula": "LaMgIn", "space_group": "P-62m", "share_of_atoms": 0.655, "formation_energy_eV_per_atom": -0.542, "structure_is_by_analogy": true}, {"formula": "Ba28In11", "space_group": "Imm2", "share_of_atoms": 0.199, "formation_energy_eV_per_atom": -0.395, "structure_is_by_analogy": true}, {"formula": "LaMg2", "space_group": "Fd-3m", "share_of_atoms": 0.101, "formation_energy_eV_per_atom": -0.15, "structure_is_from": "the Materials Project"}, {"formula": "La3In", "space_group": "P6_3/mmc", "share_of_atoms": 0.045, "formation_energy_eV_per_atom": -0.392, "structure_is_by_analogy": true}], "energy_above_that_mixture_meV_per_atom": 78}, "notes_on_the_results": {"notes": ["The formation energy is relative to bcc Ba, double hcp La, hcp Mg and tetragonal In.", "The La₃In in the mixture lies 6 meV per atom below a measured form, which is in space group Pm-3m (COD 1538828).", "No lower state came from starting with parallel or opposed spins."]}, "run_times": {"relaxation_and_ground_state": ["The learned potential PET-MAD, first guess at the structure, which DFT may not use (7 atoms): 11 s on 4 vCPUs (AMD EPYC).", "r²SCAN single point, 7 runs (7 atoms): from 9 s (400 k-points) to 29 s (196 k-points, spin-polarised, light settings) on 4 vCPUs, summing to 2.0 min.", "r²SCAN single point, 4 runs (14 atoms, spin-polarised, light settings): from 4 s (98 k-points) to 18 s (100 k-points) on 16 vCPUs, summing to 44 s.", "r²SCAN relaxation (7 atoms, 242 k-points, 5 steps): 14 s on 16 vCPUs (Intel Xeon).", "r²SCAN single point with band energies (7 atoms, 242 k-points, bands at 150 k-points): 10 s on 16 vCPUs (Intel Xeon).", "Together these used 27 vCPU-minutes."]}}